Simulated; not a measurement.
{"formula": "TiGeSi", "space_group": "Cmcm", "property": "optical response and colour of a metal", "method": {"name": "r²SCAN", "program": "dft", "known_error": "In our tests on 21 metals, its reflectance near 633 nm missed the measured one by 4 percentage points in the median, but by 19 to 28 in copper, TiN and AuAl₂, and in an earlier test by 38 in VN."}, "notes": ["The spectrum is that of independent particles, without local fields or spin–orbit coupling. The free electrons' damping isn't calculated, but taken as 0.1 eV. The transitions between bands are smeared by 0.1 eV, and their lifetimes, which would smooth peaks and dips, are left out.", "A reflectance is a flat surface's at normal incidence, and the colour is that of its mirror reflection in daylight. They and ε are means over polarisations. The film is free-standing and has that mean ε, and the sunlight is AM1.5G. The sphere is far smaller than the wavelength, and a value for a range is a mean over photon energy.", "The lowest plasmon is taken as the first energy at which ε₁ rises through zero with an ε₂ under 2, or under 5 if that zero is sharp. The strongest peak of energy loss can lie far higher. Over 8 eV ε₁ often grazes zero, so the plasmon can be many eV wide, and another zero could have counted. Its energy hasn't been tested against measurement."], "values": {"unscreened_plasma_energy_of_free_electrons_eV": 3.05, "least_unscreened_plasma_energy_over_polarisations_eV": 2.0, "polarisation_of_plasmon_and_onset": "along c", "lowest_plasmon_eV": 18.75, "interband_onset_eV": null, "reflectance_percent": {"450 nm": 51, "550 nm": 51, "633 nm": 52, "650 nm": 52}, "permittivity_at_633_nm": {"ε1": 14, "ε2": 24}, "interband_ε2": {"0.5 eV": 39, "0.75 eV": 27, "1 eV": 25, "1.25 eV": 24, "1.5 eV": 24, "2 eV": 24, "3 eV": 22, "5 eV": 18}, "colour_CIELAB": {"L*": 77, "a*": 1, "b*": 0, "C*": 1}, "sunlight_absorbed_by_an_opaque_piece_percent": 47, "daylight_through_a_10_nm_film_percent": 18, "width_of_hyperbolic_range_eV": 0.0, "absorption_of_a_small_sphere_in_water_um2_per_um3": {"400 to 700 nm": 8.6, "700 to 1350 nm": 3.8}, "mean_interband_ε2_from_800_to_2500_nm": 27}, "structure": {"cell": {"a": 3.575, "b": 14.085, "c": 3.608}, "sites": [["Ti", "4c", 0, 0.1088, 0.25], ["Ge", "4c", 0, 0.4366, 0.25], ["Si", "4c", 0, 0.7499, 0.25]], "relaxed_in": "r²SCAN", "starting_structure": "a calculated one from the Alexandria database"}, "ground_state": {"method": "r²SCAN", "program": "dft", "energy_above_hull_meV_per_atom": 56, "magnetic_order": "none"}, "notes_on_the_results": {"notes": ["The free electrons' plasma energy is 3.05 eV (3.3 along a, 2.0 along b and 3.6 along c). The plasmon is given for light polarised along c, where the crystal conducts best. That polarisation's ε₁ first rises through zero at 0.67 eV, but with an ε₂ of 29 that is too damped to count as a plasmon. The lowest zero that is sharp, or has little loss, is the plasmon at 18.75 eV.", "For light polarised along c, the ε₂ of the transitions between bands is already over 1 at 0.3 eV, the lowest energy that is looked at, so no onset is given. A clear window, in which it stays under 1 just above the plasmon, is looked for only where the plasmon lies under 5 eV.", "At 633 nm, depending on the polarisation, it reflects 52% along a, 55% along b and 49% along c, a contrast of 6 points.", "The absorption of a small sphere of it in water has no strong, clear peak between 0.5 and 5 eV, but rises to 29 μm² per μm³ by 5 eV. The sphere's plasmon needs ε₁ near −3.5 and a small ε₂.", "From 3.57 eV to 5.13 eV, ε₁ is negative for one polarisation and positive for another, and that is the widest of several such stretches. But to count as hyperbolic it has to be larger in size than ε₂ in both, and no such range is 0.05 eV wide. Within that stretch it comes nearest at 4.62 eV, where ε is −0.45 + 16i along a, 2.5 + 18i along b and −3.3 + 23i along c."]}, "run_times": {"this_property": ["r²SCAN single point with independent-particle optics (6 atoms, 630 k-points, 39 empty bands): 3.7 min on 4 vCPUs (AMD EPYC)."]}}